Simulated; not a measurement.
{"formula": "KTaO3", "space_group": "Pm-3m", "property": "an insulator's gap by self-consistent GW, with excitons in the screening", "method": {"name": "QSGW with the vertex, starting from the crystal as relaxed in r²SCAN", "program": "VASP 6.6.1; our DFT code", "as_run": ["QSGW with the vertex, by VASP on top of our DFT code's G₀W₀, on the structure that r²SCAN relaxed in our DFT code, without spin–orbit coupling or phonons. Starting from HSE06, the levels and orbitals are iterated in both G and the screening, first plainly and then with the attraction between electrons and holes in the screening."], "by_quantity": ["band gap, least direct gap: QSGW with the vertex"], "in_general": "Quasiparticle self-consistent GW, with a vertex that adds the attraction between electrons and holes to its screening, and so removes most of plain QSGW's excess. A like method missed measured gaps by 0.3 eV on average over 101 crystals (Großmann and colleagues, 2025). Spin–orbit coupling and phonons, which both narrow gaps, are left out. Our DFT code calculates the first step and VASP the further cycles. Our own scripts extrapolate the first step in plane waves and k-points, add the cycles' change, corrected for their coarse mesh, and interpolate onto denser bands.", "caveats": ["The vertex's step is from 16 k-points, with 15 filled bands and 41 empty ones. The numerical error is about ±0.17 eV, its largest part from the vertex's bands and cycles."]}, "notes": ["QSGW with the vertex, by VASP on top of our DFT code's G₀W₀, on the structure that r²SCAN relaxed in our DFT code, without spin–orbit coupling or phonons. Starting from HSE06, the levels and orbitals are iterated in both G and the screening, first plainly and then with the attraction between electrons and holes in the screening.", "The attraction between electrons and holes makes the electrons screen more strongly, and that is what narrows the gap.", "Spin–orbit coupling on Ta can narrow the gap by tenths of an eV or more where its p or d states form a band edge, above all a degenerate one."], "structure": {"cell": {"a": 3.99}, "sites": [["K", "1a", 0, 0, 0], ["Ta", "1b", 0.5, 0.5, 0.5], ["O", "3c", 0, 0.5, 0.5]], "relaxed_in": "r²SCAN", "starting_structure": "a measured one from the Crystallography Open Database"}, "values": {"band_gap_by_QSGW_with_the_vertex_in_eV": 4.56, "least_direct_gap_by_QSGW_with_the_vertex_in_eV": 5.29}, "notes_on_the_results": {"notes": ["Band gap by QSGW with the vertex: 4.56 eV, indirect, from R to Γ. The least direct gap is 5.29 eV, at Γ.", "Between the two edge states HSE06 gives a gap of 3.58 eV, one step of GW from it gives 4.26, QSGW gives 5.05 and QSGW with the vertex gives 4.56."], "on_the_method": {"uncertainty_of_the_calculation": {"band gap": "0.17 eV"}}}, "run_times": {"this_calculation": ["Our DFT code, G₀W₀@HSE06 quasiparticle energies with their ground state, 2 runs (5 atoms, 164 bands, 100 eV screening cutoff): 72 s (32 k-points) and 5.8 min (128 k-points) on 4 vCPUs (Intel Xeon).", "Our DFT code, G₀W₀@r²SCAN quasiparticle energies with their ground state, 4 runs (5 atoms, 2×2×2 k-mesh): from 3 s (164 bands, 100 eV screening cutoff) to 3.4 min (1,181 bands, 400 eV screening cutoff) on 4 vCPUs (AMD EPYC), summing to 4.4 min.", "Our DFT code, r²SCAN single point with band energies (5 atoms, 128 k-points, bands at 8 k-points): 1 s on 4 vCPUs (AMD EPYC)."]}}